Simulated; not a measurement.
{"formula": "Rb2LiGdCl6", "space_group": "Fm-3m", "property": "refractive index and optical absorption", "method": {"name": "r²SCAN+rVV10 by independent particles, moved to HSE06's gap, without excitons, local fields, phonons or spin–orbit coupling", "program": "dft", "known_error": "We have no test on magnets, and in our tests on 54 other crystals with direct gaps over 1.2 eV, it missed the refractive index measured below the gap by 3% on average."}, "notes": ["In a magnet one shift for all transitions is crude, and those within an ion's own shell, which colour many such crystals, are missing. r²SCAN+rVV10 misplaces the f levels of Gd, so the transitions from or to them are unreliable.", "The onsets rest on HSE06's gap, which is too narrow in such halides, and leave out excitons, which lower a real edge and so take back part of that error. In our tests on five, that gap lay from 1.5 eV under the measured edge of absorption to 0.3 above it.", "The remaining notes are on the crystal's structure and ground state.", "The gap of a halide in r²SCAN+rVV10 is typically 25 to 35% too narrow, by our tests.", "r²SCAN+rVV10 can choose the wrong magnetic order, or give one to a crystal that really has none."], "caution": "The crystal's structure or ground state is in some doubt; see the notes after the results.", "values": {"refractive_index_at_long_wavelengths": 1.65, "electronic_permittivity": 2.73, "refractive_index_at_589_nm": 1.67, "abbe_number": 53, "onset_of_direct_absorption_at_1_per_μm_eV": 6.23, "onset_above_band_gap_eV": 0.08, "onset_of_direct_absorption_at_10_per_μm_eV": 7.36, "direct_absorption_at_589_nm_per_μm": 0, "efficiency_of_an_ideal_solar_cell_0.5_μm_thick_by_direct_absorption_percent": 0.0}, "structure": {"cell": {"a": 10.303}, "sites": [["Rb", "8c", 0.25, 0.25, 0.25], ["Li", "4a", 0, 0, 0], ["Gd", "4b", 0.5, 0.5, 0.5], ["Cl", "24e", 0.244, 0, 0]], "relaxed_in": "r²SCAN+rVV10", "starting_structure": "a calculated one from the Materials Project"}, "ground_state": {"method": "r²SCAN+rVV10", "program": "dft", "energy_above_hull_meV_per_atom": 16, "magnetic_order": "ferromagnetic", "kind_of_order_is_decided_in_this_method": false}, "notes_on_the_results": {"notes": ["Every transition is moved up by 1.84 eV, which makes the least direct gap 6.15 eV, as in HSE06. That is also its band gap.", "The transition across r²SCAN+rVV10's least direct gap, at Γ, is forbidden or nearly so: its Kane energy 2|p|²/m is under 0.01 eV. The first transition at that point whose mean Kane energy is 1 eV or more lies 1.13 eV higher.", "Up to 13 eV, the mean ε₂, smoothed by 0.1 eV, has 5 peaks, of which the lowest in energy and the most prominent are 0.28 at 6.5 eV, 2.3 at 7.6 eV, 3.0 at 8.6 eV and 4.5 at 10.6 eV.", "The remaining notes are on the crystal's structure and ground state.", "The magnetic order is undecided, since the lowest states are too close to rank with confidence. The spins lie 7.3 Å or more apart and hardly couple, so they would be paramagnetic at all but the lowest temperatures."]}, "run_times": {"this_property": ["HSE06 single point with band energies (10 atoms, 3×3×3 k-mesh, bands at 3 k-points, spin-polarised): 21 s on 16 vCPUs (AMD EPYC).", "r²SCAN+rVV10 single point with independent-particle optics (10 atoms, 6×6×6 k-mesh, 106 bands, k·p interpolation between the k-points, spin-polarised): 49 s on 4 vCPUs (Intel Xeon).", "r²SCAN+rVV10 single point with independent-particle optics (10 atoms, 6×6×6 k-mesh, 1 k-point for the optics, 37 empty bands, spin-polarised): 50 s on 4 vCPUs (Intel Xeon).", "Together these used 12 vCPU-minutes."]}}